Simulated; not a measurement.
{"formula": "Sr2Au2BiP", "space_group": "P-6m2", "property": "orbital make-up of the electronic states", "method": {"name": "r²SCAN+rVV10, with Löwdin's projections of the states", "program": "our DFT code", "known_error": "In our tests on 61 crystals, our DFT code and VASP agreed within 0.05 eV on a centre and 1 point on a share nine times in ten, but another choice of orbitals often changes a share by 10 to 60% of itself, and typically moves a centre by 0.1 eV, or by 0.3 for an early metal's d and 0.7 for a metal's p."}, "notes": ["Our DFT code projects the states on free atoms' orbitals, made orthogonal by Löwdin's method, and our own script averages over energy, so counts and shares are approximate.", "A shell's centre is the mean energy of the middle 80% of its filled states, over all its element's atoms, and its marks are the means around their 10% and 90% points. Its count includes its share of the bonds, so a formally empty shell has one too.", "Energies are from the Fermi level, and states are counted down to −12 eV, or −17 for Bi 6s, Bi 6p and P 3p. A shell may have gaps between its marks, so its centre is a mean and needn't be a level. Weight in a distant band can pull a mark far out, and the centre too.", "Densities of states are of both spins, and are converged to about 5%, except beside narrow peaks and in dips. Those at the Fermi level are averaged over about 0.1 eV, so beside a steep edge they take in its tail.", "The rest of the states lies in shells that aren't named, such as most elements' outer s, or in no orbital, as between the atoms. Most metals' empty p shells aren't projected on, so their neighbours' counts and shares take in part of that weight.", "The empty d shell of Sr is projected on for the shares, and not for the counts.", "The d shell of Sr is wide enough to take in part of the neighbours' states, so its weight at the Fermi level can be too high.", "These states are calculated without spin–orbit coupling, which would split Au 5d and Bi 6p."], "caution": "The crystal's structure or ground state is in some doubt; see the notes after the results.", "structure": {"cell": {"a": 4.622, "c": 8.519}, "sites": [["Sr", "2g", 0, 0, 0.2337], ["Au", "1c", "1/3", "2/3", 0], ["Au", "1f", "2/3", "1/3", 0.5], ["Bi", "1d", "1/3", "2/3", 0.5], ["P", "1e", "2/3", "1/3", 0]], "relaxed_in": "r²SCAN+rVV10", "starting_structure": "a calculated one from the Open Quantum Materials Database"}, "values": {"filled_shells": {"Au 5d": {"electrons_per_atom": 9.7, "centre_eV": -5.24, "lower_mark_eV": -6.2, "upper_mark_eV": -4.0}, "Bi 6s": {"electrons_per_atom": 1.8, "centre_eV": -11.64, "lower_mark_eV": -12.3, "upper_mark_eV": -6.2}, "Bi 6p": {"electrons_per_atom": 4.4, "centre_eV": -3.02, "lower_mark_eV": -6.3, "upper_mark_eV": -1.2}, "P 3p": {"electrons_per_atom": 4.4, "centre_eV": -3.26, "lower_mark_eV": -6.2, "upper_mark_eV": -1.5}}, "states_at_the_fermi_level_per_eV_per_atom": 0.047, "mean_states_per_eV_per_atom_in_ranges_from_the_fermi_level": {"−1.5 to 0 eV": 0.24, "−0.3 to 0 eV": 0.072, "0 to 0.3 eV": 0.087, "0 to 1.5 eV": 0.44}, "shares_at_the_fermi_level_percent": {"Bi 6p": 26, "Sr 4d": 18, "P 3p": 17, "Au 5d": 11, "the rest": 28}, "states_at_the_fermi_level_per_eV_per_atom_of_its_element": {"Sr 4d": 0.026, "Au 5d": 0.015, "Bi 6s": 0.0, "Bi 6p": 0.074, "P 3p": 0.048}}, "ground_state": {"method": "r²SCAN+rVV10", "program": "our DFT code", "energy_above_hull_meV_per_atom": 84, "magnetic_order": "none"}, "notes_on_the_results": {"notes": ["Within 1.5 eV of the Fermi level the density of states, per eV and atom and averaged over about 0.1 eV, is highest (1.11) at −1.45 eV. It stays above half of that from −2.23 to −1.27 eV, which reaches beyond those 1.5 eV. Within 1.5 eV of the Fermi level it is lowest (0.041) at −0.05 eV.", "The remaining notes are on the crystal's structure and ground state.", "The ground state's bands, in r²SCAN+rVV10, touch or overlap only slightly, and that functional can close a real gap.", "Spin–orbit coupling takes the ground state's density of states at the Fermi level from 0.05 to 0.08 per eV per atom."]}, "run_times": {"this_property": ["Our DFT code, r²SCAN+rVV10 single point with density of states, 2 runs (6 atoms, 196 k-points, 2,048-point k-mesh for the density of states): 43 to 67 s each on 4 vCPUs (Intel Xeon).", "Of these, the runs added for the analysis of the shells (methods run: r²SCAN+rVV10) used 4.5 vCPU-minutes.", "Of these, the runs added for the analysis of the Fermi level (methods run: r²SCAN+rVV10) used 2.9 vCPU-minutes.", "A calculation may also rest on runs that weren't added for it."]}}